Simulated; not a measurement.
{"formula": "HfZnAl", "space_group": "Imma", "property": "Bader charges", "method": {"name": "r²SCAN, with Bader's analysis of the density", "program": "our DFT code", "known_error": "In our tests on over 100 crystals, our DFT code's and VASP's mean charges of an element differed by 0.01 e in the median, and by about 0.3 e at most, in perchlorates, where our DFT code's match a calculation with all the electrons."}, "notes": ["Sites are numbered by element in the order of the structure's list, and are given only where an element's atoms differ by 0.05 e or more.", "A range is over the atoms of one site, which the magnetic order or its distortion makes unlike.", "A Bader charge is not an oxidation state: in a salt it's usually smaller, and in an alloy it also counts how the atoms share the space.", "Our own script averages the atoms' charges, and gives any maximum of the density on a bond between two like atoms of a non-metal or metalloid to those atoms.", "Electrons between the atoms, as in an electride, count as an atom's unless the density has a maximum there.", "The values leave out spin–orbit coupling."], "caution": "The crystal's structure or ground state is in some doubt; see the notes after the results.", "structure": {"cell": {"a": 5.152, "b": 5.255, "c": 7.328}, "sites": [["Hf", "4e", 0, 0.25, 0.6268], ["Zn", "4c", 0.25, 0.25, 0.25], ["Al", "4a", 0, 0, 0]], "relaxed_in": "r²SCAN", "starting_structure": "a calculated one from the Materials Project"}, "values": {"mean_charges_e": {"Hf": 1.01, "Zn": -1.12, "Al": 0.11}, "charges_of_unlike_sites_e": {"Al": {"from": 0.08, "to": 0.13}}, "mean_basin_volumes_Å3": {"Hf": 17.1, "Zn": 18.2, "Al": 14.4}}, "ground_state": {"method": "r²SCAN", "program": "our DFT code", "energy_above_hull_meV_per_atom": 0, "magnetic_order": "antiferromagnetic", "kind_of_order_is_decided_in_this_method": false}, "notes_on_the_results": {"notes": ["The remaining notes are on the crystal's structure and ground state.", "The magnetic order is undecided, since the lowest states are too close to rank with confidence. Only some starts reach its moments, and DFT often gives such a metal moments that the real one lacks, so this one's may not be real.", "Spin–orbit coupling takes the ground state's density of states at the Fermi level from 0.51 to 0.62 per eV per atom.", "The moments vanish in a run with spin–orbit coupling, so the magnetic order that is given may exist only without it."]}, "run_times": {"this_property": ["Our DFT code, r²SCAN single point with Bader charges (12 atoms, 500 k-points, spin-polarised): 2.0 min on 16 vCPUs (AMD EPYC)."]}}